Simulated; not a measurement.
{"formula": "TiCu2Al3", "space_group": "Cmmm", "property": "electric field gradients and quadrupole couplings", "method": {"name": "r²SCAN", "program": "dft", "known_error": "In our tests on 74 crystals, 83 quadrupole couplings of various elements lay typically 10% from the measured ones, and within 25% four times in five, though small ones can be far off."}, "notes": ["The gradients are for atoms at rest. Vzz is the tensor's principal value of largest size. A coupling is the size of eQVzz/h, for the isotope's tabulated quadrupole moment Q (Stone, IAEA, INDC(NDS)-0833, 2021). A site's number counts its element's sites in the structure's order."], "caution": "Some of these results are doubtful; see the notes after them.", "structure": {"cell": {"a": 3.857, "b": 11.593, "c": 3.772}, "sites": [["Ti", "2a", 0, 0, 0], ["Cu", "4i", 0, 0.3232, 0], ["Al", "2c", 0.5, 0, 0.5], ["Al", "4j", 0, 0.1689, 0.5]], "relaxed_in": "r²SCAN", "starting_structure": "a calculated one from the Alexandria database"}, "values": {"sites": {"Ti": {"Vzz_1e21_V_per_m2": -0.83, "asymmetry": 0.36, "isotope": "49Ti", "quadrupole_coupling_size_MHz": 4.96, "highest_NQR_line_MHz": 1.05}, "Cu": {"Vzz_1e21_V_per_m2": 1.51, "asymmetry": 0.32, "Vzz_axis": "along c", "isotope": "63Cu", "quadrupole_coupling_size_MHz": 8.04, "highest_NQR_line_MHz": 4.09}, "Al1": {"Vzz_1e21_V_per_m2": 2.83, "asymmetry": 0.06, "isotope": "27Al", "quadrupole_coupling_size_MHz": 10.0, "highest_NQR_line_MHz": 3.0}, "Al2": {"Vzz_1e21_V_per_m2": 1.42, "asymmetry": 0.28, "isotope": "27Al", "quadrupole_coupling_size_MHz": 5.02, "highest_NQR_line_MHz": 1.48}}}, "ground_state": {"method": "r²SCAN", "program": "dft", "energy_above_hull_meV_per_atom": 71, "magnetic_order": "none"}, "notes_on_the_results": {"notes": ["By Löwdin's projections, Cu's d orbitals hold 9.69 electrons, and dxy + dx²−y² − (dxz + dyz)/2 − dz² is 0.00, with z along the axis of Vzz. These counts move charge from anions to cations, so they compare only between sites with like neighbours, and to about 0.03 electron. A positive imbalance makes Vzz more positive, but uneven p orbitals, which aren't counted, often outweigh it.", "At Ti, Al1 and Al2, a coarser mesh of k-points may change the gradient by up to a quarter, or by 0.04 × 10²¹ V/m² where it is small."]}, "run_times": {"this_property": ["r²SCAN single point with electric field gradients (6 atoms, 4,500 k-points): 15 s on 16 vCPUs (AMD EPYC).", "r²SCAN single point with electric field gradients (6 atoms, 2,112 k-points): 20 s on 4 vCPUs (AMD EPYC).", "r²SCAN single point (6 atoms, 972 k-points): 14 s on 4 vCPUs (AMD EPYC).", "Together these used 6.3 vCPU-minutes."]}}